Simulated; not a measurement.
{"formula": "Hf3Mn8Al", "space_group": "Cm", "property": "plasma frequency and Fermi velocity", "method": {"name": "r²SCAN", "program": "The DFT code and BoltzTraP2 26.3.1", "known_error": "In our tests on 28 metals, its plasma frequencies missed the measured ones by 13% in the median and were mostly too high, most of all in the magnets Fe and FeSn, at 1.7 and 2.6 times the measured."}, "notes": ["BoltzTraP2 interpolated the bands from 322 irreducible k-points. The sums over the Fermi surface are at 300 K, without spin–orbit coupling. The plasma frequency is Drude's, unscreened. All electrons are taken to have one mean free path λ, which isn't calculated. Correlations that make electrons heavier are left out.", "These are the figures of the magnetic order that is given, and can change much with that order.", "The remaining notes are on the crystal's structure and ground state.", "A non-collinear magnetic order, of which none was calculated, may be lower.", "r²SCAN can give a metal moments that are too large, or that the real one lacks, and can choose the wrong order.", "r²SCAN's large moments on Mn made several metals' volumes over 5% too large in our tests."], "caution": "The crystal's structure or ground state is in some doubt; see the notes after the results.", "values": {"plasma_frequency_eV": 1.57, "rms_fermi_velocity_1e5_m_per_s": 1.44, "resistivity_times_mean_free_path_1e-16_ohm_m2": 31.4, "lowest_plasma_frequency_eV": 1.33, "highest_plasma_frequency_eV": 1.92, "resistivity_times_mean_free_path_along_best_axis_1e-16_ohm_m2": 23.1, "resistivity_times_mean_free_path_along_worst_axis_1e-16_ohm_m2": 41.7, "spin_polarisation_of_current_percent": 0}, "structure": {"cell": {"a": 8.606, "b": 5.183, "c": 8.718, "beta": 108.18}, "sites": [["Hf", "2a", 0, 0, 0], ["Hf", "2a", 0.1228, 0, 0.3744], ["Hf", "2a", 0.5019, 0, 0.5053], ["Mn", "2a", 0.0424, 0, 0.6849], ["Mn", "2a", 0.3127, 0, 0.9334], ["Mn", "2a", 0.5477, 0, 0.1837], ["Mn", "2a", 0.8056, 0, 0.435], ["Mn", "4b", 0.2967, 0.25, 0.6937], ["Mn", "4b", 0.2999, 0.2511, 0.1881], ["Al", "2a", 0.6304, 0, 0.8858]], "relaxed_in": "r²SCAN", "starting_structure": "a calculated one from the Alexandria database"}, "ground_state": {"method": "r²SCAN", "program": "dft", "energy_above_hull_meV_per_atom": 66, "magnetic_order": "ferrimagnetic"}, "notes_on_the_results": {"notes": ["The plasma frequency is 1.92 eV at 5° from a, 1.41 along b and 1.33 at 5° from the normal to the ab plane, with a root mean square of 1.57.", "The resistivity times λ is 23.1 × 10⁻¹⁶ Ω m² at 3° from a, 35.2 along b and 41.7 at 3° from the normal to the ab plane, with a harmonic mean of 31.4.", "The mean plasma frequency is 1.11 eV for the majority spin and 1.11 eV for the minority spin, which add in squares. In these sums the two spins have 0.32 and 0.38 states per eV and atom, with root-mean-square velocities of 1.50 and 1.38 × 10⁵ m/s. With one relaxation time, the current's spin polarisation is 0%.", "The remaining notes are on the crystal's structure and ground state.", "The crystal's relaxation began in space group R3m with 12 atoms in the primitive cell, and didn't keep that symmetry.", "Another structure of this formula, one built by analogy with a form of Zr₃Mn₈Al, in space group P3m1, lies 30 meV per atom below the crystal."]}, "run_times": {"this_property": ["r²SCAN single point with band energies, 3 runs (12 atoms, 578 k-points, spin-polarised): from 84 s (bands at 115 k-points) to 3.6 min (bands at 322 k-points) on 16 vCPUs (Intel Xeon), summing to 7.5 min.", "BoltzTraP2, band interpolation and Boltzmann transport, 2 runs (12 atoms, 15 bands): 6 s (115 irreducible k-points) and 6 s (322 irreducible k-points) on 4 vCPUs (AMD EPYC).", "Together these used 2.0 vCPU-hours."]}}